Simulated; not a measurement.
{"material": "amorphous Ge₃₈Sb₂₆Se₃₆", "nominal_atomic_percent": {"Ge": 38.0, "Sb": 26.0, "Se": 36.0}, "how_its_cells_were_made": "A learned potential (a NEP) cooled 6 melts of about 100 atoms (starting temperature 1200 K) at 0.7 K/ps, under 0.3 GPa, and another, PET-MAD, annealed them. VASP, in r²SCAN+rVV10 without spin, then relaxed each glass's atoms and volume at 0 K. The melts were cooled under a load, which was chosen to bring six trial glasses near their measured densities. So fast a quench leaves more disorder than a real glass has, and the composition may really crystallise or unmix.", "cell": "Number 4 of 6. One cell's values scatter about the glass's.", "atoms_in_the_cell": {"Ge": 38, "Sb": 26, "Se": 36}, "structure": {"method": "A learned potential's quench, last relaxed in r²SCAN+rVV10 by our DFT code.", "cubic_cell_side_angstrom": 14.073, "positions_angstrom": {"Ge": [[1.58, 6.29, 5.43], [3.58, 13.27, 2.14], [13.88, 7.84, 11.56], [12.38, 4.59, 0.88], [12.11, 11.64, 10.92], [9.71, 1.95, 0.35], [7.71, 6.71, 4.55], [0.58, 12.02, 0.79], [6.46, 13.72, 10.15], [0.54, 12.2, 10.79], [0.65, 11.65, 4.84], [2.74, 7.63, 9.5], [5.11, 3.2, 5.62], [5.26, 7.28, 1.2], [11.11, 3.71, 2.94], [9.13, 10.47, 8.76], [3.75, 6.53, 4.24], [11.6, 9.82, 12.65], [11.76, 7.05, 1.14], [2.51, 2.97, 5.27], [8.37, 12.23, 10.29], [1.58, 1.71, 0.59], [8.31, 6.34, 8.14], [0.98, 4.7, 9.53], [3.31, 8.82, 3.48], [14.01, 13.55, 6.71], [13.85, 5.54, 3.87], [9.57, 10.16, 13.92], [12.53, 13.52, 4.52], [11.43, 4.1, 6.92], [7.35, 7.9, 2.39], [7.11, 0.49, 7.9], [9.76, 10.24, 3.15], [4.99, 8.85, 11.8], [7.99, 10.62, 12.12], [13.93, 1.07, 12.92], [5.76, 1.73, 1.94], [8.49, 4.14, 0.65]], "Sb": [[3.85, 12.84, 10.44], [2.64, 1.4, 9.7], [11.14, 6.4, 8.24], [2.55, 5.36, 12.94], [8.86, 3.81, 6.71], [11.8, 2.78, 12.97], [7.01, 1.61, 11.9], [9.41, 0.7, 6.27], [3.2, 11.95, 7.72], [6.97, 1.71, 4.27], [8.78, 12.2, 4.89], [2.23, 0.81, 6.91], [8.38, 8.42, 10.35], [10.97, 4.6, 10.75], [9.21, 7.57, 0.48], [3.58, 8.99, 7.02], [11.68, 0.05, 8.12], [8.65, 4.32, 3.79], [8.88, 2.72, 9.86], [6.08, 13.0, 4.26], [10.42, 13.75, 11.09], [8.61, 5.52, 12.18], [8.63, 13.82, 13.42], [5.58, 5.94, 6.11], [7.67, 10.09, 6.55], [0.71, 8.66, 6.21]], "Se": [[0.32, 7.14, 9.05], [5.89, 8.74, 9.6], [2.27, 4.76, 7.15], [5.95, 13.59, 1.09], [2.63, 8.92, 11.64], [2.44, 13.5, 13.93], [12.79, 13.18, 13.68], [3.68, 9.06, 1.17], [3.35, 5.33, 10.38], [12.31, 11.12, 4.74], [9.29, 8.11, 5.74], [4.16, 10.51, 4.84], [5.91, 12.72, 6.9], [5.76, 10.77, 12.94], [5.65, 2.4, 7.89], [10.79, 1.38, 2.46], [0.59, 13.4, 3.02], [0.96, 9.03, 3.57], [11.98, 7.04, 3.54], [10.34, 11.81, 1.37], [2.95, 2.81, 12.89], [3.46, 1.7, 2.6], [12.72, 3.52, 4.84], [11.38, 7.79, 11.41], [7.22, 4.75, 9.95], [0.52, 4.58, 1.82], [12.51, 2.58, 8.37], [4.2, 5.36, 2.21], [11.49, 10.67, 8.67], [5.69, 6.8, 12.95], [7.26, 10.22, 2.5], [0.01, 5.43, 12.26], [13.13, 8.87, 0.28], [6.18, 3.44, 0.35], [0.12, 0.61, 10.42], [0.57, 11.66, 8.31]]}}, "density": {"method": "The volume that VASP's r²SCAN+rVV10 gave after the learned potential's quench.", "known_error": "It was about 4% under the measured density in 32 chalcogenide glasses and films.", "g_per_cm3": 5.22}, "thermal_conductivity": {"method": "Calculated by the harmonic theory of Allen and Feldman, in r²SCAN+rVV10 without spin, by our plane-wave PAW DFT code. That relaxed the cell's atoms again at its volume, to 0.003 eV/Å, and found its force constants by perturbation theory, at 300 eV and Γ. They were interpolated to 4×4×4 wavevectors. The long-ranged forces of the Born charges are left out in this cell, where the filled and empty levels at that k-point, which may be a defect's, lie within 0.5 eV, and the levels there are smeared by 0.05 eV. A mode's diffusivity sums its couplings to the others by the heat flux, and we gave that sum's delta function a Gaussian's standard deviation of 0.39 meV, which is four spacings of the lower half of the modes. The modes have Bose–Einstein statistics, and the structure is frozen at every temperature. Anharmonicity, the long free paths of sound waves, any electrons' heat and a film's interfaces are left out.", "known_error": "It usually reads low, and it failed its check on changes. For about 35 chalcogenide glasses and films at room temperature, it gave a median of about 0.75 of the measured value, and 0.6 to 1.15 for eight in ten. Most bulk selenides read about 0.7, as did Ge₂Sb₂Te₅, the best-measured film, while one laboratory's films and two Te-rich glasses mostly read high. It followed the changes among bulk Ge–Ga–Se glasses, but among like tellurides it did worse than assuming none. Other temperatures are unchecked, and many such glasses soften or crystallise below 600 K.", "at_300_k_w_per_m_k": 0.191, "along_x_y_and_z_at_300_k_w_per_m_k": [0.187, 0.173, 0.213], "by_temperature_w_per_m_k": {"100 K": 0.174, "150 K": 0.184, "200 K": 0.188, "250 K": 0.19, "300 K": 0.191, "400 K": 0.192, "500 K": 0.193, "600 K": 0.193}}, "run_times": ["r²SCAN+rVV10 relaxation, perturbation theory and Allen–Feldman sums in our DFT code (100 atoms): 1,077 s on 16 vCPUs (AMD EPYC)."]}